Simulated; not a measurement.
{"formula": "Ba2SrAl2P4", "space_group": "C2/m", "property": "electronic permittivity and Born charges", "method": {"name": "HSE06 perturbation theory, with the ions held, on the structure from r²SCAN+rVV10", "program": "dft", "known_error": "In our tests of HSE06 on 19 crystals without moments, the electronic permittivity was typically 2% from the measured one, and at worst 35% too low."}, "notes": ["The structure's stability wasn't tested in HSE06."], "caution": "Some of these results are doubtful; see the notes after them.", "structure": {"cell": {"a": 15.961, "b": 4.06, "c": 7.732, "beta": 111.05}, "sites": [["Ba", "4i", 0.1235, 0, 0.5438], ["Sr", "2a", 0, 0, 0], ["Al", "4i", 0.3275, 0, 0.0269], ["P", "4i", 0.2125, 0, 0.1707], ["P", "4i", 0.4684, 0, 0.2558]], "relaxed_in": "r²SCAN+rVV10", "starting_structure": "a calculated one from the Alexandria database"}, "values": {"electronic_permittivity": null, "refractive_index": null, "principal_refractive_indices": null, "birefringence": null, "reflectance_below_the_gap": null, "electronic_polarisability_Å3_per_formula_unit": null, "electronic_permittivity_tensor": null, "born_charges_e": null}, "ground_state": {"method": "r²SCAN+rVV10", "program": "dft", "energy_above_hull_meV_per_atom": 30, "magnetic_order": "none"}, "notes_on_the_results": {"notes": ["Those differ slightly, which adds to the error of any difference between the runs, and can by itself fail a check.", "The numbers that follow are only as calculated, and are too unsure to count as results. The response to a field didn't converge with the k-points of our usual mesh, and no finer one was run.", "Electronic permittivity ε∞, with the ions held: 7.61 along b, and from 6.73 to 7.58 in the plane of a and c, with a mean of 7.30. Well below the gap and above the vibrations, the mean gives a refractive index of 2.703, and the birefringence is 0.165.", "Born charges in e, as means over directions: Ba +2.73 (principal values +2.22, +2.72 and +3.27), Sr +2.32 (principal values +1.35, +2.21 and +3.40), Al +2.07 (principal values +0.92, +2.59 and +2.71), P1 −2.91 (principal values −3.39, −3.01 and −2.34), P2 −3.05 (principal values −3.61, −3.02 and −2.53).", "Where the gap without exact exchange is narrow or closed, as it is here, HSE06's electronic permittivity can be far off.", "The remaining notes are on the crystal's structure and ground state.", "At its size, the gap in r²SCAN+rVV10 is typically 20 to 40% too narrow, by our tests, and can be under half the real one."]}, "run_times": {"this_property": ["HSE06 single point (9 atoms, 36 k-points): 13 s on 16 vCPUs (AMD EPYC).", "HSE06 DFPT permittivity and Born charges with their ground state (9 atoms, 36 k-points): 11 min on 16 vCPUs (AMD EPYC).", "r²SCAN DFPT permittivity and Born charges with their ground state (9 atoms, 36 k-points): 30 s on 16 vCPUs (AMD EPYC).", "r²SCAN DFPT permittivity and Born charges with their ground state (9 atoms, 160 k-points, 640-point k-mesh for the density and further k-points of its own for the field's response): 97 s on 16 vCPUs (AMD EPYC).", "Together these used 3.6 vCPU-hours."]}}